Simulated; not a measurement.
{"formula": "Bi2Te3", "space_group": "R-3m", "property": "Seebeck coefficient against doping and temperature", "of": {"carriers": "holes"}, "method": {"name": "Boltzmann equation at a constant relaxation time, on HSE06's bands with spin–orbit coupling, as our own script fitted them to its levels and r²SCAN's", "program": "The DFT code and BoltzTraP2 26.3.1", "known_error": "In our tests on five undoped semimetals at 300 K, it had the wrong sign in two, and missed the measured coefficients by 8 to 79 μV/K, while it gave another, Fe₂VAl, a false gap of about 1 eV. In our tests on 16 doped crystals with gaps under 1 eV in r²SCAN, it missed 66 measured coefficients by 20 μV/K in the median, and nine in ten by under 70. Our checks add no k-points between the lines that a note describes, so a value can occasionally be off by several times what they show, above all where many bands cross near an edge, as in a supercell."}, "notes": ["Each mass is that of one parabolic band with as many holes and the same conductivity or Seebeck coefficient. Those are of the holes alone, and count the undoped crystal's own among them.", "The values without an axis are for grains of all orientations side by side.", "While one sign of carrier conducts, the coefficient depends on how the relaxation time changes with energy, and not on its length. The second set of values has scattering in proportion to the density of states, which in doped crystals missed measurements by more, nearly always falling short, and sometimes had the wrong sign.", "Doping only moves the Fermi level in the static crystal's bands, which is crude at 10²¹ per cm³. Phonon drag and polarons are left out, and whether the crystal can be so doped or so heated isn't calculated.", "The remaining notes are on the crystal's structure and ground state.", "The ground state's two gaps alone don't show whether spin–orbit coupling has inverted the bands.", "Without spin–orbit coupling, the gap in r²SCAN+rVV10 of a compound of Pb, Bi or Po can be far wider than the real one, as it is in PbTe and Bi₂Te₃.", "With spin–orbit coupling a gap in r²SCAN+rVV10 is usually too narrow, unless the bands are inverted, so it needn't be nearer the real one than the gap without."], "caution": "Some of these results are doubtful; see the notes after them.", "structure": {"cell": {"a": 4.393, "c": 31.47}, "sites": [["Bi", "6c", 0, 0, 0.3982], ["Te", "3a", 0, 0, 0], ["Te", "6c", 0, 0, 0.2141]], "relaxed_in": "r²SCAN+rVV10", "starting_structure": "a measured one from the Crystallography Open Database"}, "values": {"net_doping_per_cm3": [1e+18, 1e+19, 1e+20, 1e+21], "seebeck_coefficient_microvolt_per_K": {"300 K": [139, 239, 105, 36], "600 K": [18, 95, 169, 76], "900 K": [10, 35, 169, 120]}, "seebeck_coefficient_with_scattering_by_density_of_states_microvolt_per_K": {"300 K": [2, 136, 46, -12], "600 K": [-100, -60, 72, 0], "900 K": [-102, -96, -5, 17]}, "seebeck_coefficient_by_axis_microvolt_per_K": {"a": {"300 K": [113, 236, 104, 32], "600 K": [-6, 71, 165, 70], "900 K": [-12, 12, 154, 112]}, "c": {"300 K": [315, 250, 109, 48], "600 K": [239, 261, 188, 95], "900 K": [203, 222, 242, 147]}}, "conductivity_over_relaxation_time_1e18_per_ohm_m_s": {"300 K": [0.46, 1.6, 12, 56], "600 K": [2.8, 3.0, 9.8, 55], "900 K": [6.4, 6.4, 9.7, 53]}, "conductivity_over_relaxation_time_by_axis_1e18_per_ohm_m_s": {"a": {"300 K": [0.6, 2.0, 14, 65], "600 K": [3.8, 3.9, 12, 64], "900 K": [8.7, 8.5, 12, 61]}, "c": {"300 K": [0.18, 0.82, 6.1, 37], "600 K": [0.85, 1.1, 5.3, 36], "900 K": [2.0, 2.2, 5.1, 37]}}, "undoped_seebeck_coefficient_microvolt_per_K": {"300 K": 33, "600 K": 9, "900 K": 7}, "undoped_seebeck_coefficient_with_scattering_by_density_of_states_microvolt_per_K": {"300 K": -74, "600 K": -104, "900 K": -103}, "undoped_seebeck_coefficient_by_axis_microvolt_per_K": {"a": {"300 K": 4, "600 K": -15, "900 K": -15}, "c": {"300 K": 284, "600 K": 234, "900 K": 201}}, "undoped_conductivity_over_relaxation_time_1e18_per_ohm_m_s": {"300 K": 0.43, "600 K": 2.8, "900 K": 6.5}, "undoped_conductivity_over_relaxation_time_by_axis_1e18_per_ohm_m_s": {"a": {"300 K": 0.57, "600 K": 3.9, "900 K": 8.7}, "c": {"300 K": 0.14, "600 K": 0.83, "900 K": 2.0}}, "undoped_carriers_of_each_sign_per_cm3": {"300 K": 1.3e+18, "600 K": 1.1e+19, "900 K": 3.1e+19}, "fermi_level_below_the_valence_band_top_eV": {"300 K": [-0.05, 0.0, 0.09, 0.31], "600 K": [-0.07, -0.05, 0.05, 0.29], "900 K": [-0.1, -0.09, 0.0, 0.26]}, "conductivity_mass_in_electron_masses": {"300 K": [0.17, 0.18, 0.24, 0.5], "600 K": [0.26, 0.26, 0.3, 0.52], "900 K": [0.34, 0.34, 0.36, 0.53]}, "seebeck_mass_in_electron_masses": {"300 K": [0.66, 0.69, 0.82, 1.2], "600 K": [0.82, 0.82, 0.86, 1.3], "900 K": [0.97, 0.98, 1.0, 1.5]}, "highest_power_factor_over_relaxation_time_1e10_W_per_m_K2_s": {"300 K": 14, "600 K": 31, "900 K": 77}, "doping_at_that_power_factor_per_cm3": {"300 K": 5e+19, "600 K": 1e+21, "900 K": 1e+21}, "seebeck_coefficient_at_that_power_factor_microvolt_per_K": {"300 K": 138, "600 K": 76, "900 K": 120}, "with_a_coefficient_of_at_least_100_microvolt_per_K": {"highest_power_factor_over_relaxation_time_1e10_W_per_m_K2_s": {"600 K": 30}, "doping_at_that_power_factor_per_cm3": {"600 K": 2e+20}, "seebeck_coefficient_at_that_power_factor_microvolt_per_K": {"600 K": 137}}, "gap_of_these_bands_eV": 0.09}, "ground_state": {"method": "r²SCAN+rVV10", "program": "dft", "energy_above_hull_meV_per_atom": 0, "magnetic_order": "none"}, "notes_on_the_results": {"notes": ["The bands are r²SCAN's, corrected by a fit to HSE06's own levels at 46 k-points. Near the edges the fit misses a point that is left out of it by about 3 meV, on average.", "The bands have a gap of 0.09 eV, against a gap of 0.07 eV in r²SCAN with spin–orbit coupling. A narrow gap or an overlap can change much with the method, and these results with it. HSE06 was made self-consistent on a thin k-mesh, which can widen a narrow gap by about 0.05 eV.", "Within 0.3 eV of their top, the valence bands have maxima at a point near k = (0, 0.07, 1.15) (6 valleys). Here k is in the reciprocal axes of the conventional cell. Valleys with a barrier of under 15 meV between them count as one. Where two bands cross, the interpolation can make the crossing look like a valley.", "The sums count the calculated bands' states within 1.2 eV of the band edges, with BoltzTraP2's limit on the Fermi function's argument (fd._FD_XMAX) set to 60. For the second set, our script finds the mean squared velocity at each energy in bins of 0.005 meV, on up to eight randomly shifted k-meshes.", "BoltzTraP2 interpolated the bands from 2,170 k-points that symmetry leaves distinct, and misses further points near the edges by about 1 meV. The crystal's lattice planes lie up to 10.5 Å apart, so each k-point near a band edge was put on a line of 16 across the zone, at right angles to those planes. As a check, the sums were repeated with lines of half as many, and with a Fourier series that is smoother from one line to the next, and on a coarser mesh of the interpolated bands, each time with other random shifts. That changes the given tables of Seebeck coefficients and conductivities by 4% or less, with a coefficient's size taken as at least 86 μV/K and at most 500.", "The undoped crystal's own electrons and holes change the coefficient by 10 μV/K or more up to 10¹⁹ per cm³ at 300 K, up to 10²⁰ at 600 K and up to 10²⁰ at 900 K, and the second set's often at heavier doping and lower temperature too. Those values hang on the gap, and on giving electrons and holes the same relaxation time.", "The undoped values hang on the gap, and the coefficient above all on the assumption that electrons and holes have the same relaxation time. At 300, 600 and 900 K the two sets disagree even in its sign, so the bands alone don't settle it.", "The highest power factor is sought among the dopings of 10¹⁷ to 10²¹ per cm³ that give the coefficient the carriers' own sign, and leave the Fermi level within 0.5 eV of the gap. At 600 and 900 K it is still rising at one of those limits. At 600 K its coefficient is under 100 μV/K in size, so the carriers' own conduction of heat would leave a poor thermoelectric.", "The remaining notes are on the crystal's structure and ground state.", "Learned potentials relaxed some other structures of this formula and put them higher, and DFT didn't calculate them, so one may still be lower."]}, "run_times": {"this_property": ["r²SCAN single point, 2 runs (5 atoms): 3 s (64 k-points) and 7 s (338 k-points) on 4 vCPUs (Intel Xeon).", "r²SCAN single point with band energies, 2 runs (5 atoms, 144 k-points): 5 s (bands at 23 k-points) and 9 s (bands at 94 k-points) on 4 vCPUs (Intel Xeon).", "r²SCAN+SOC single point with band energies, 17 runs (5 atoms, 121 k-points): from 13 s (bands at 28 k-points) to 2.4 min (bands at 156 k-points) on 16 vCPUs, summing to 24 min.", "r²SCAN+SOC single point with band energies (5 atoms, 121 k-points, bands at 8 k-points): 56 s on 4 vCPUs (Intel Xeon).", "Gaussian-process model of a hybrid's correction to the bands, 3 runs: 1 s each on 4 vCPUs (AMD EPYC), summing to 3 s.", "HSE06+SOC single point with band energies, 2 runs (5 atoms, 32 k-points, light settings): 7.0 min (bands at 21 k-points) and 13 min (bands at 17 k-points) on 16 vCPUs (AMD EPYC).", "BoltzTraP2, band interpolation and Boltzmann transport, 4 runs (5 atoms, 6 bands): from 76 s to 2.7 min (both of those: 2,170 irreducible k-points) on 4 vCPUs (AMD EPYC), summing to 7.9 min.", "BoltzTraP2, band interpolation and search for valleys (5 atoms, 6 bands, 455 irreducible k-points): 28 s on 4 vCPUs (AMD EPYC).", "Together these used 13 vCPU-hours."]}}